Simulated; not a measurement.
{"formula": "CsNa2NpO5", "space_group": "Immm", "property": "Mössbauer parameters", "of": {"nucleus": "237Np"}, "method": {"name": "r²SCAN", "program": "dft", "known_error": "In our tests its isomer shifts missed 6 measured ones by 6 mm/s on average, of a range of 92."}, "notes": ["The parameters are for atoms at rest. They are calculated with harder PAW data than usual. Velocities are for the γ ray of 59.54 keV. The coupling is eQVzz, for the ground level's tabulated quadrupole moment Q of +3886 mb (Stone, IAEA, INDC(NDS)-0833, 2021).", "The isomer shift is against NpAl₂, from the density at the nucleus by a straight line that is fitted to the measured shifts of 6 sites. So few sites, of which only one is in a metal, make the known error itself unsure. The one of Np(VI) was missed by 16 mm/s when it was left out of the fit. We haven't compared this nucleus's calculated couplings with measured ones.", "Spin–orbit coupling is left out, which can move the gradients at and beside Np. In our tests it moved some heavy elements' by next to nothing, and Bi's in Bi₂Se₃ by over half.", "The remaining notes are on the crystal's structure and ground state.", "Where empty 5f levels set the gap, that in r²SCAN can be far narrower than a hybrid functional's, and we haven't tested it against measurement.", "With spin–orbit coupling a gap in r²SCAN is usually too narrow, so it needn't be nearer the real one than the gap without."], "values": {"sites": {"Np": {"isomer_shift_mm_per_s": -81, "quadrupole_coupling_mm_per_s": -98.92, "Vzz_1e21_V_per_m2": -50.6, "asymmetry": 0.07, "Vzz_axis": "along a"}}}, "structure": {"cell": {"a": 4.429, "b": 6.319, "c": 10.522}, "sites": [["Cs", "2a", 0, 0, 0], ["Na", "4j", 0.5, 0, 0.2731], ["Np", "2c", 0.5, 0.5, 0], ["O", "2d", 0.5, 0, 0.5], ["O", "8l", 0, 0.2118, 0.3676]], "relaxed_in": "r²SCAN", "starting_structure": "a calculated one from the Alexandria database"}, "ground_state": {"method": "r²SCAN", "program": "dft", "energy_above_hull_meV_per_atom": 30, "magnetic_order": "none"}, "run_times": {"this_property": ["r²SCAN single point with electric field gradients (9 atoms, 300 k-points, 800 eV cutoff): 57 s on 4 vCPUs (Intel Xeon)."]}}